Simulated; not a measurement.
{"formula": "CsYZn2Cl8", "space_group": "R-3", "property": "band gap", "method": {"name": "HSE06, without phonons or spin–orbit coupling, but for the values that name the coupling", "program": "our DFT code"}, "notes": ["HSE06's band edges were sought on its k-mesh, at points where the ground state's bands lie at or near their edges, and where its own levels pointed to a narrower gap. So a place that symmetry doesn't fix is usually taken from those bands, and is only rough.", "Coordinates of k are in the reciprocal axes of the conventional cell."], "caution": "The crystal's structure or ground state is in some doubt; see the notes after the results.", "structure": {"cell": {"a": 6.371, "c": 27.597}, "sites": [["Cs", "3a", 0, 0, 0], ["Y", "3b", 0, 0, 0.5], ["Zn", "6c", 0, 0, 0.2521], ["Cl", "6c", 0, 0, 0.3312], ["Cl", "18f", 0.0078, 0.343, 0.5552]], "relaxed_in": "r²SCAN+rVV10", "starting_structure": "a calculated one from the Alexandria database"}, "values": {"band_gap_eV": 5.25, "gap_type": "indirect", "valence_top_at": "near k = (0.33, 0.35, 0.32)", "conduction_bottom_at": "zone-boundary point k = (0, 0.5, 1)", "least_direct_gap_eV": 5.33, "least_direct_gap_at": "near k = (0.2, 0.4, 1)", "band_gap_with_spin_orbit_eV": 5.23}, "ground_state": {"method": "r²SCAN+rVV10", "program": "our DFT code", "energy_above_hull_meV_per_atom": 26, "band_gap_eV": 4.28, "magnetic_order": "none"}, "repeats": [{"of": "relaxation and ground state", "report": ["VASP relaxed CsYZn₂Cl₈ again in r²SCAN+rVV10, from our DFT code's structure but with its own starting spins, with VASP's own PAW files and energies of the elements. Our DFT code's values are in brackets.", "It has space group R-3, with a = 6.372 Å (6.371 Å), c = 27.604 Å (27.597 Å), and no atom shifted by more than 0.007 Å within the cell.", "Formation energy: −2.013 eV per atom (−2.020).", "Volume: 26.96 Å³ per atom (26.95).", "Gap in HSE06: 5.25 eV (5.25).", "Gap in r²SCAN+rVV10: 4.30 eV (4.28).", "For the gap, VASP ran HSE06 on a coarse k-mesh. Its gap is corrected by the change in our DFT code's from that mesh to the ground state's, which is under 0.01 eV."], "run_times": {"this_calculation": ["The learned potential PET-OMat, finite-difference Hessian to precondition DFT's relaxation (12 atoms): 15 s on 4 vCPUs (AMD EPYC).", "Our DFT code, HSE06 single point with band energies (12 atoms, 16 k-points, bands at 3 k-points): 9 s on 16 vCPUs (AMD EPYC)."]}}, {"of": "a study of the band edges with spin–orbit coupling", "report": ["VASP calculated the crystal again in r²SCAN with spin–orbit coupling, self-consistently and with no atom moved. VASP's levels were taken at the k-points of our DFT code's edges. The bands without the coupling are our DFT code's.", "Band gap with the coupling: 4.29 eV, indirect, from Γ to the zone-boundary point k = (0, 0.5, 1). Here k is in the reciprocal axes of the conventional cell.", "Without the coupling, neither edge is a threefold level that lies clear of the other bands, so no split-off energy is given.", "The crystal has an inversion, which with time reversal keeps every level twofold, so no band's spins are split."]}], "notes_on_the_results": {"notes": ["The gap with spin–orbit coupling is HSE06's, less the 0.02 eV that the coupling takes from the gap in r²SCAN on this structure.", "The remaining notes are on the crystal's structure and ground state.", "The crystal's relaxation moved far from the starting structure."], "on_the_method": {"known_error": "In our tests on ten ionic halides to which it gave 4 to 6 eV, HSE06 was 1.1 to 2.6 eV narrower than the measured band gap."}}, "run_times": {"this_property": ["Our DFT code, HSE06 single point with band energies (12 atoms, 25 k-points, bands at 5 k-points): 9 s on 16 vCPUs (AMD EPYC).", "Our DFT code, r²SCAN single point, 2 runs (12 atoms): 10 s (32 k-points) and 22 s (196 k-points) on 4 vCPUs (Intel Xeon).", "Our DFT code, r²SCAN single point with band energies, 3 runs (12 atoms, 32 k-points): from 11 s (bands at 15 k-points) to 24 s (bands at 52 k-points) on 4 vCPUs (Intel Xeon), summing to 58 s.", "Our DFT code, r²SCAN+SOC single point with band energies (12 atoms, 32 k-points, with a search for the band edges over many further k-points): 6 s on 16 vCPUs (AMD EPYC).", "Together these used 10 vCPU-minutes.", "Of these, the runs added for a study of the band edges with spin–orbit coupling (methods run: r²SCAN, r²SCAN+SOC) used 7.6 vCPU-minutes.", "A calculation may also rest on runs that weren't added for it."]}}